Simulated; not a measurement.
{"subject": "A step of wet etching: the Si–Cl bond of Si(OH)₃–Cl, attacked in water by water, helped by HF, with 3 further water molecules", "context": "The molecule can be a dissolved product of etching. The etchant is met in dilute HF. Clusters and etchants are crossed systematically, so this needn't be a workable etch, and one step's rate isn't a film's etch rate.", "cluster_smiles": "O[Si:1](O)(O)[Cl:2]", "etchant_smiles": "[OH2:3].F", "numbered_atoms": "1 is the centre, 2 leaves it, and 3 or an atom like it attacks. Protons on N, O, S and halogens are free to move, so the names are of the starting forms.", "total_charge": 0, "method": {"search": "A learned potential (OrbMol-v2), with a correction for the solvent that we fitted to DFT, searched at random for the complexes, intermediates and saddles, with protons passing directly or by way of the other molecules. It kept only paths on which the named etchant breaks the named bond, though a water may bind the centre too, and which leave the cluster's other bonds whole. So an attack by another of the molecules, on another bond or on a capping group may be faster. Most of that search ran on a quicker network that we taught to copy the potential, which then refined the lowest. All structures are closed shells, so no path by way of radicals, or of the solid's own electrons and holes, was searched.", "structures_and_vibrations": "B3LYP-D4 in PySCF, in a C-PCM continuum of water with SMD's radii (but at least 2 Å for metals), then converged the lowest candidates, followed each saddle downhill to both its ends by relaxations in short steps, and gave the vibrations, by differences of its forces. Its basis is def2-SVP on H to F, and def2-TZVP on heavier atoms without the main groups' f functions, with diffuse functions on N, chalcogens and halogens. Every structure, vibration and energy here is from DFT or beyond. ", "energies": "Final energies are single points by PySCF, in the def2-TZVPD basis with density fitting, in SMD's continuum of water at 25 °C, with SMD18's radii for Br and I and at least 2 Å for each metal. Elements past Kr have def2's scalar-relativistic core potentials, and there is no other relativity, no spin–orbit coupling and no counterpoise correction. The second continuum is C-PCM, with 1.2 times the van der Waals radii (1.32 Å for H, and at least 2.4 Å for metals) and no surface tensions. The values in a vacuum are on the same structures. There most ions with two or more negative charges don't bind their last electrons, which only the basis holds in. CCSD(T) is a composite estimate of its basis limit in a vacuum, with ωB97M-V's solvation energy added: Hartree–Fock in quadruple zeta, MP2's correlation extrapolated from triple and quadruple zeta (both by PySCF), and Psi4's DLPNO-CCSD(T) less its local MP2 in triple zeta, with its normal cut-offs, but for a tight one on pairs and looser ones on triples. The bases are jun-cc-pV(n+d)Z for H, B to F and Al to Cl, cc-pwCVnZ for the d block, and aug-cc-pwCVnZ less its highest diffuse shell for the heavier p block, with core potentials from Cu on. The d block's outer cores and the heavier p block's d shells are correlated, and other cores are frozen. On 14 small reactions of ours, the local approximation was 0.014 eV (0.6% of their mean size) from canonical CCSD(T) on average, and at most 0.04 eV (3%), and bound every complex a little too weakly.", "charges_and_bond_orders": "Charges, Wiberg's bond orders (both in intrinsic atomic orbitals) and frontier levels are ωB97M-V's in SMD. Atoms are numbered by their lines in that point's own structure, and angles are in degrees.", "free_energies": "A free energy adds to each method's energy the zero-point and thermal terms of a rigid rotor and harmonic oscillator, with Grimme's free-rotor entropy for soft modes, at 1 mol/L. Each state is the lowest arrangement that was found for it, with no symmetry number or entropy of conformers, so values are for one bond. Changes of conformer and of hydrogen bonds, the moves of protons away from an intermediate's centre or within the reactants' and products' complexes, and a metal's uptake of water are all taken to be fast.", "barriers_and_rates": "The barrier is the largest rise in free energy along the path, from the separate reactants, their complex, or any intermediate that is reached before that rise's top. B3LYP-D4, with estimated thermal terms, judges which minima off the path are so reached. But where such a minimum seemed deep enough to raise the barrier, and its way in lay within about 30 kJ/mol of that top, ωB97M-V at 25 °C settles it for all methods. Every method's barrier is along the path that is lowest by ωB97M-V, which needn't be its own lowest. Rates are Eyring's, with no tunnelling or recrossing. The continuum is that of pure water at 25 °C at every temperature, which is a rough stand-in for a hot or concentrated bath, and its own entropy is counted in the energy. Bringing molecules together costs a gas's entropy here, so a barrier from the separate reactants probably grows too fast with temperature, by roughly 15 kJ/mol in 100 K, and these rates give no reliable activation energy."}, "known_errors": "These calculations missed their check against measurements, in every method. On 31 measured rates of molecules in water, ωB97M-V's barriers are 13 kJ/mol (17%) off on average, which is over a hundredfold in rate. It orders 49 of 53 clearly different pairs of molecules' rates rightly, but its differences are about as far off as the measured ones are large. Against 19 etch rates of Si, Ge and their compounds, each taken as one site's barrier, it's 27 kJ/mol (30%) off, and orders only 16 of 21 clear pairs rightly, so it doesn't predict selectivities. Its 22 activation energies are 30 kJ/mol (51%) too low on average. No molecule tested an oxidation, fluoride's attack on Si, or any bond of Si or Ge but Si–O, and nothing tested HfO₂, ZrO₂, a low-k film or any III–V compound but AlN. Water's own path also runs in such a bath, so a barrier above water's doesn't mean that this etchant slows the step. In our own tests, three new searches in place of the one, with an earlier and less thorough way of following them up, moved 102 barriers by 4 kJ/mol (6%) on average, 13 of them by over 10, and by at most 26. Converging and vibrating the structures again in a triple-zeta basis on every atom moved 21 smaller cases' barriers by 1.2 kJ/mol (1.4%) on average, and by at most 4. The forces leave out the grid's response. Adding it, on a finer grid, moved 34 structures' free energies by 0.3 kJ/mol on average (0.4% of a typical barrier), and by at most 3.", "separate_reactants": {"about": "The zero of every level is the cluster alone at 1 mol/L, and the etchant together with its waters at 1 mol/L, each in the continuum.", "cluster": {"centre": "Si2", "centre's_charge": 1.81, "centre's_neighbours": [{"atoms": "Si2–Cl5", "group": "Cl, which leaves", "length_ang": 2.074, "bond_order": 0.83, "charge": -0.39, "hydrogen_bonds_accepted": 0}, {"atoms": "Si2–O1", "group": "OH", "length_ang": 1.623, "bond_order": 0.76, "charge": -0.91, "hydrogen_bonds_accepted": 0, "angle_from_the_leaving_atom": 110}, {"atoms": "Si2–O3", "group": "OH", "length_ang": 1.623, "bond_order": 0.76, "charge": -0.91, "hydrogen_bonds_accepted": 0, "angle_from_the_leaving_atom": 110}, {"atoms": "Si2–O4", "group": "OH", "length_ang": 1.623, "bond_order": 0.76, "charge": -0.91, "hydrogen_bonds_accepted": 0, "angle_from_the_leaving_atom": 110}], "highest_filled_eV": -11.477, "lowest_empty_eV": 0.549}, "etchant_with_its_waters": {"molecules": "HF + 4 H₂O", "highest_filled_eV": -11.544, "imaginary_modes_counted_as_real_per_cm": ["13i"]}}, "mechanism": "direct: no adduct of the new group was found to lie on the path", "lowest_path_found": [{"point": "the reactants' complex", "molecules": "SiH₃O₃Cl + HF + 4 H₂O", "free_energy_at_25_C_kJ_per_mol": {"ωB97M-V": 20.1, "PBE0-D3(BJ)": 15.9, "r²SCAN-D4": 13.0, "LC-ωPBE-D3(BJ)": 23.0, "CCSD(T)": 22.7, "ωB97M-V in C-PCM": 21.4}, "energy_without_thermal_terms_by_ωB97M-V_kJ_per_mol": -44.1, "centre": "Si2", "centre's_charge": 1.79, "centre's_neighbours": [{"atoms": "Si2–Cl5", "group": "Cl, which leaves", "length_ang": 2.084, "bond_order": 0.82, "charge": -0.4, "hydrogen_bonds_accepted": 0}, {"atoms": "Si2–O1", "group": "OH", "length_ang": 1.624, "bond_order": 0.77, "charge": -0.91, "hydrogen_bonds_accepted": 0, "angle_from_the_leaving_atom": 110}, {"atoms": "Si2–O3", "group": "OH", "length_ang": 1.615, "bond_order": 0.79, "charge": -0.93, "hydrogen_bonds_accepted": 0, "angle_from_the_leaving_atom": 110}, {"atoms": "Si2–O4", "group": "OH", "length_ang": 1.629, "bond_order": 0.75, "charge": -0.91, "hydrogen_bonds_accepted": 1, "angle_from_the_leaving_atom": 107}]}, {"point": "saddle 1", "what": "Between the two ends of its descents, Si2–O6 forms, Si2–Cl5 breaks, H15 moves from O6 to F7 and H22 moves from F7 to O10.", "unstable_mode_per_cm": "188i", "that_mode_mostly_changes": ["Si2–O6"], "free_energy_at_25_C_kJ_per_mol": {"ωB97M-V": 51.3, "PBE0-D3(BJ)": 53.9, "r²SCAN-D4": 47.8, "LC-ωPBE-D3(BJ)": 56.0, "CCSD(T)": 58.1, "ωB97M-V in C-PCM": 52.9}, "energy_without_thermal_terms_by_ωB97M-V_kJ_per_mol": -12.7, "centre": "Si2", "centre's_charge": 1.77, "centre's_neighbours": [{"atoms": "Si2–Cl5", "group": "Cl, which leaves", "length_ang": 2.14, "bond_order": 0.75, "charge": -0.44, "hydrogen_bonds_accepted": 0}, {"atoms": "Si2–O1", "group": "OH", "length_ang": 1.634, "bond_order": 0.77, "charge": -0.9, "hydrogen_bonds_accepted": 0, "angle_from_the_leaving_atom": 97}, {"atoms": "Si2–O3", "group": "OH", "length_ang": 1.646, "bond_order": 0.73, "charge": -0.87, "hydrogen_bonds_accepted": 1, "angle_from_the_leaving_atom": 100}, {"atoms": "Si2–O4", "group": "OH", "length_ang": 1.647, "bond_order": 0.72, "charge": -0.88, "hydrogen_bonds_accepted": 1, "angle_from_the_leaving_atom": 101}, {"atoms": "Si2–O6", "group": "OH₂", "length_ang": 2.318, "bond_order": 0.2, "charge": -0.74, "hydrogen_bonds_accepted": 0, "angle_from_the_leaving_atom": 177}], "other_changing_bonds": [{"atoms": "F7–H22", "length_ang": 1.1, "bond_order": 0.45}, {"atoms": "O10–H22", "length_ang": 1.259, "bond_order": 0.38}]}, {"point": "the products' complex", "molecules": "SiH₄O₄ + Cl⁻ + 2 H₃O⁺ + F⁻ + H₂O", "free_energy_at_25_C_kJ_per_mol": {"ωB97M-V": -7.9, "PBE0-D3(BJ)": -17.7, "r²SCAN-D4": -23.8, "LC-ωPBE-D3(BJ)": -6.7, "CCSD(T)": -0.1, "ωB97M-V in C-PCM": -3.9}, "energy_without_thermal_terms_by_ωB97M-V_kJ_per_mol": -74.2, "centre": "Si2", "centre's_charge": 1.97, "centre's_neighbours": [{"atoms": "Si2–Cl5", "group": "Cl, which leaves", "length_ang": 4.189, "bond_order": 0, "charge": -0.72, "hydrogen_bonds_accepted": 3}, {"atoms": "Si2–O1", "group": "OH", "length_ang": 1.616, "bond_order": 0.79, "charge": -0.93, "hydrogen_bonds_accepted": 0}, {"atoms": "Si2–O3", "group": "OH", "length_ang": 1.627, "bond_order": 0.77, "charge": -0.91, "hydrogen_bonds_accepted": 0}, {"atoms": "Si2–O4", "group": "OH", "length_ang": 1.646, "bond_order": 0.71, "charge": -0.88, "hydrogen_bonds_accepted": 1}, {"atoms": "Si2–O9", "group": "OH", "length_ang": 1.649, "bond_order": 0.7, "charge": -0.88, "hydrogen_bonds_accepted": 1}]}], "barrier": {"at_25_C_kJ_per_mol": {"ωB97M-V": 51.3, "PBE0-D3(BJ)": 53.9, "r²SCAN-D4": 47.8, "LC-ωPBE-D3(BJ)": 56.0, "CCSD(T)": 58.1, "ωB97M-V in C-PCM": 52.9}, "range_over_the_methods_kJ_per_mol": 10.3, "that_range_as_percent_of_ωB97M-V's_barrier": 20, "by_ωB97M-V_it_runs": "from the separate reactants to saddle 1", "its_parts_by_ωB97M-V_kJ_per_mol": {"energy_in_a_vacuum": -17.0, "the_continuum": 4.3, "zero_point_energy": 8.9, "thermal_enthalpy": -1.8, "minus_T_times_entropy": 56.9}, "the_same_rise_by_the_structures'_B3LYP-D4_kJ_per_mol": 56.0}, "rates": [{"celsius": 25, "barrier_by_ωB97M-V_kJ_per_mol": 51.3, "log10_of_the_rate_per_second_with_1_mol_per_L_of_etchant": {"ωB97M-V": 3.8, "PBE0-D3(BJ)": 3.4, "r²SCAN-D4": 4.4, "LC-ωPBE-D3(BJ)": 3.0, "CCSD(T)": 2.6, "ωB97M-V in C-PCM": 3.5}, "log10_of_the_dilute_rate_constant_from_the_separate_reactants_by_ωB97M-V_L_per_mol_s": 3.8}, {"celsius": 80, "barrier_by_ωB97M-V_kJ_per_mol": 62.2, "log10_of_the_rate_per_second_with_1_mol_per_L_of_etchant": {"ωB97M-V": 3.7, "PBE0-D3(BJ)": 3.3, "r²SCAN-D4": 4.2, "LC-ωPBE-D3(BJ)": 3.0, "CCSD(T)": 2.6, "ωB97M-V in C-PCM": 3.4}}], "another_path": {"mechanism": "associative: the centre takes a new group, and the bond breaks afterwards", "points": ["the reactants' complex", {"point": "saddle 2", "what": "Between the two ends of its descents, Si2–O6 forms.", "unstable_mode_per_cm": "157i", "that_mode_mostly_changes": ["Si2–O6"], "free_energy_at_25_C_kJ_per_mol": {"ωB97M-V": 51.5, "PBE0-D3(BJ)": 52.7, "r²SCAN-D4": 43.9, "LC-ωPBE-D3(BJ)": 55.3, "CCSD(T)": 60.8, "ωB97M-V in C-PCM": 57.9}, "energy_without_thermal_terms_by_ωB97M-V_kJ_per_mol": -23.6, "centre": "Si2", "centre's_charge": 1.76, "centre's_neighbours": [{"atoms": "Si2–Cl5", "group": "Cl, which leaves", "length_ang": 2.153, "bond_order": 0.72, "charge": -0.46, "hydrogen_bonds_accepted": 0}, {"atoms": "Si2–O1", "group": "OH", "length_ang": 1.641, "bond_order": 0.76, "charge": -0.9, "hydrogen_bonds_accepted": 0, "angle_from_the_leaving_atom": 96}, {"atoms": "Si2–O3", "group": "OH", "length_ang": 1.659, "bond_order": 0.7, "charge": -0.88, "hydrogen_bonds_accepted": 1, "angle_from_the_leaving_atom": 98}, {"atoms": "Si2–O4", "group": "OH", "length_ang": 1.638, "bond_order": 0.75, "charge": -0.9, "hydrogen_bonds_accepted": 1, "angle_from_the_leaving_atom": 96}, {"atoms": "Si2–O6", "group": "OH₂", "length_ang": 2.227, "bond_order": 0.23, "charge": -0.74, "hydrogen_bonds_accepted": 0, "angle_from_the_leaving_atom": 178}]}, {"point": "intermediate 1", "what": "an adduct", "molecules": "SiH₅O₄Cl + HF + 3 H₂O", "free_energy_at_25_C_kJ_per_mol": {"ωB97M-V": 28.4, "PBE0-D3(BJ)": 28.5, "r²SCAN-D4": 21.6, "LC-ωPBE-D3(BJ)": 33.4, "CCSD(T)": 34.9, "ωB97M-V in C-PCM": 28.6}, "energy_without_thermal_terms_by_ωB97M-V_kJ_per_mol": -41.5, "centre": "Si2", "centre's_charge": 1.81, "centre's_neighbours": [{"atoms": "Si2–Cl5", "group": "Cl, which leaves", "length_ang": 2.418, "bond_order": 0.48, "charge": -0.61, "hydrogen_bonds_accepted": 0}, {"atoms": "Si2–O1", "group": "OH", "length_ang": 1.647, "bond_order": 0.74, "charge": -0.91, "hydrogen_bonds_accepted": 0, "angle_from_the_leaving_atom": 90}, {"atoms": "Si2–O3", "group": "OH", "length_ang": 1.662, "bond_order": 0.7, "charge": -0.88, "hydrogen_bonds_accepted": 1, "angle_from_the_leaving_atom": 89}, {"atoms": "Si2–O4", "group": "OH", "length_ang": 1.647, "bond_order": 0.74, "charge": -0.91, "hydrogen_bonds_accepted": 0, "angle_from_the_leaving_atom": 90}, {"atoms": "Si2–O9", "group": "OH₂", "length_ang": 1.798, "bond_order": 0.46, "charge": -0.72, "hydrogen_bonds_accepted": 0, "angle_from_the_leaving_atom": 179}]}, {"point": "saddle 3", "what": "Between the two ends of its descents, Si2–Cl5 breaks and H20 moves from O9 to O8.", "unstable_mode_per_cm": "110i", "that_mode_mostly_changes": ["Si2–Cl5"], "free_energy_at_25_C_kJ_per_mol": {"ωB97M-V": 29.0, "PBE0-D3(BJ)": 28.4, "r²SCAN-D4": 20.4, "LC-ωPBE-D3(BJ)": 35.3, "CCSD(T)": 38.8, "ωB97M-V in C-PCM": 28.1}, "energy_without_thermal_terms_by_ωB97M-V_kJ_per_mol": -35.5, "centre": "Si2", "centre's_charge": 1.86, "centre's_neighbours": [{"atoms": "Si2–Cl5", "group": "Cl, which leaves", "length_ang": 2.681, "bond_order": 0.3, "charge": -0.73, "hydrogen_bonds_accepted": 0}, {"atoms": "Si2–O1", "group": "OH", "length_ang": 1.635, "bond_order": 0.76, "charge": -0.91, "hydrogen_bonds_accepted": 0, "angle_from_the_leaving_atom": 85}, {"atoms": "Si2–O3", "group": "OH", "length_ang": 1.65, "bond_order": 0.72, "charge": -0.88, "hydrogen_bonds_accepted": 1, "angle_from_the_leaving_atom": 84}, {"atoms": "Si2–O4", "group": "OH", "length_ang": 1.635, "bond_order": 0.76, "charge": -0.91, "hydrogen_bonds_accepted": 0, "angle_from_the_leaving_atom": 85}, {"atoms": "Si2–O9", "group": "OH₂", "length_ang": 1.743, "bond_order": 0.52, "charge": -0.73, "hydrogen_bonds_accepted": 0, "angle_from_the_leaving_atom": 179}], "other_changing_bonds": [{"atoms": "O8–H20", "length_ang": 1.449, "bond_order": 0.23}, {"atoms": "O9–H20", "length_ang": 1.056, "bond_order": 0.59}]}, "the products' complex"], "barrier_at_25_C_kJ_per_mol": {"ωB97M-V": 51.5, "PBE0-D3(BJ)": 52.7, "r²SCAN-D4": 43.9, "LC-ωPBE-D3(BJ)": 55.3, "CCSD(T)": 60.8, "ωB97M-V in C-PCM": 57.9}}, "net_reaction": {"about": "That bond's reaction with the neutral reagent, between separate molecules in the continuum with no explicit water, each at 1 mol/L but for water, which is pure. Against eight measured equilibria, ωB97M-V's net reactions are 28 kJ/mol (109%) too favourable for the four in which HF replaces a borate's OH, and 6 (47%) off on average for the rest.", "smiles": "O + O[Si](O)(O)Cl >> Cl + O[Si](O)(O)O", "free_energy_at_25_C_kJ_per_mol": {"ωB97M-V": -9.7, "PBE0-D3(BJ)": -4.7, "r²SCAN-D4": -9.4, "LC-ωPBE-D3(BJ)": -8.0, "CCSD(T)": -10.3, "ωB97M-V in C-PCM": -15.2}, "energy_without_thermal_terms_by_ωB97M-V_kJ_per_mol": 2.0}, "other_saddles_or_held_points": {"about": "These are the structures' own B3LYP-D4 energies, with no thermal terms, above the reactants' complex. None is on the paths above.", "list": [{"between": ["the products' complex", "an adduct"], "is_a_saddle": true, "energy_kJ_per_mol": 35.9, "changing_bonds_ang": ["Si–Cl 2.66"]}, {"between": ["intermediate 1", "an adduct"], "is_a_saddle": true, "energy_kJ_per_mol": 43.0, "changing_bonds_ang": ["O–H 1.09", "F–H 1.28", "O–H 1.27", "O–H 1.16"]}, {"between": ["the reactants' complex", "an adduct"], "is_a_saddle": true, "energy_kJ_per_mol": 51.8, "changing_bonds_ang": ["Si–O 1.93", "O–H 1.08", "F–H 1.32", "F–H 1.43", "O–H 1.24", "O–H 1.18", "O–H 1.04"]}]}, "starts_in_the_search": 9738, "series": ["Si–Cl, with OH or Cl on the centre, in which what changes is the number of Cl groups on the centre", "Si–Cl, with OH or OSiH₃ on the centre, in which what changes is the number of OSiH₃ groups on the centre", "Si(OH)₃–Cl with each etchant"], "structures_ang": {"the separate cluster": ["O -0.016 1.149 -1.121", "Si 0.020 0.012 0.037", "O 0.759 -1.314 -0.537", "O -1.501 -0.362 0.462", "Cl 1.051 0.726 1.688", "H 0.806 1.547 -1.448", "H 0.957 -2.062 0.048", "H -2.076 0.305 0.869"], "the reactants' complex": ["O -1.623 0.862 -3.066", "Si -0.289 0.799 -2.142", "O 0.129 -0.760 -2.080", "O -0.579 1.471 -0.687", "Cl 1.237 1.895 -3.044", "O -2.550 0.362 0.991", "F 0.305 -2.573 1.806", "O -0.484 -0.444 2.540", "O 1.826 -1.417 -0.119", "O 1.356 1.004 1.093", "H -2.004 1.718 -3.316", "H 0.785 -1.056 -1.389", "H 0.152 1.426 -0.008", "H -2.985 -0.368 0.524", "H -1.970 0.783 0.318", "H -0.070 -1.649 2.143", "H 0.201 0.177 2.194", "H -1.305 -0.206 2.027", "H 2.653 -1.873 -0.340", "H 1.367 -1.980 0.545", "H 1.779 0.208 0.691", "H 2.071 1.619 1.320"], "saddle 1": ["O -3.173 0.807 0.476", "Si -1.784 0.774 -0.385", "O -1.273 -0.643 -1.048", "O -0.552 1.778 0.047", "Cl -2.535 1.766 -2.125", "O -1.077 -0.324 1.531", "F 1.378 0.126 2.467", "O 2.025 1.414 -1.052", "O 0.719 -2.455 -0.313", "O 2.506 -0.669 0.554", "H -3.096 0.449 1.375", "H -1.435 -0.755 -1.998", "H -0.686 2.724 -0.125", "H -1.095 -1.291 1.455", "H -0.178 -0.106 1.884", "H 2.419 0.076 -0.106", "H 1.933 1.198 -1.993", "H 1.109 1.566 -0.734", "H 0.957 -2.950 -1.112", "H -0.005 -1.849 -0.590", "H 1.909 -1.391 0.202", "H 1.932 -0.245 1.592"], "the products' complex": ["O -2.024 -0.950 0.259", "Si -0.779 -1.847 -0.249", "O -1.198 -3.419 -0.231", "O -0.333 -1.288 -1.731", "Cl -2.021 2.137 0.106", "O 0.011 1.376 -2.046", "F 2.173 1.672 -1.162", "O 1.940 0.532 1.026", "O 0.572 -1.729 0.690", "O 0.262 2.006 2.231", "H -2.017 0.041 0.217", "H -2.063 -3.693 -0.572", "H 0.369 -1.750 -2.217", "H -0.128 0.391 -2.051", "H -0.647 1.720 -1.374", "H 1.070 1.546 -1.627", "H 2.080 0.989 0.112", "H 1.267 1.123 1.554", "H 1.480 -0.344 0.867", "H 0.587 -2.190 1.545", "H -0.510 2.082 1.616", "H -0.090 1.594 3.036"], "saddle 2": ["O -3.186 0.745 0.392", "Si -1.704 0.651 -0.306", "O -1.327 -0.721 -1.159", "O -0.464 1.543 0.286", "Cl -2.157 1.940 -1.971", "O -1.296 -0.722 1.399", "F 0.924 0.323 2.158", "O 1.882 1.609 -1.233", "O 0.975 -2.211 -0.796", "O 2.386 -0.388 0.362", "H -3.278 0.236 1.212", "H -1.471 -0.669 -2.117", "H 0.060 1.198 1.056", "H -0.428 -0.497 1.835", "H -1.229 -1.651 1.125", "H 2.313 0.390 -0.288", "H 2.412 2.412 -1.112", "H 1.015 1.799 -0.810", "H 0.110 -1.751 -0.911", "H 0.789 -2.981 -0.237", "H 1.876 -1.158 -0.080", "H 1.798 -0.097 1.194"], "intermediate 1": ["O -2.307 -0.208 -1.838", "Si -1.400 -1.059 -0.758", "O -1.231 -0.466 0.786", "O -0.697 -2.499 -1.137", "Cl -3.387 -2.233 -0.036", "O 1.116 2.839 0.826", "F 0.101 2.380 -1.272", "O 2.314 -0.756 -0.234", "O 0.074 -0.204 -1.331", "O 1.096 0.412 1.910", "H -3.259 -0.386 -1.801", "H -1.917 -0.753 1.408", "H -1.228 -3.281 -0.924", "H 1.161 1.964 1.312", "H 2.035 3.132 0.710", "H 0.568 2.608 -0.342", "H 2.082 -0.442 0.673", "H 2.488 -1.707 -0.147", "H 0.051 0.795 -1.359", "H 0.984 -0.480 -0.934", "H 0.215 0.069 1.619", "H 1.143 0.277 2.869"], "saddle 3": ["O -2.307 -0.246 -1.810", "Si -1.271 -1.072 -0.853", "O -1.223 -0.689 0.751", "O -0.654 -2.513 -1.317", "Cl -3.429 -2.498 -0.150", "O 0.885 2.758 1.022", "F 0.050 2.367 -1.151", "O 2.308 -0.741 -0.239", "O 0.135 -0.159 -1.330", "O 1.053 0.281 1.950", "H -3.235 -0.519 -1.722", "H -1.930 -1.096 1.279", "H -1.228 -3.270 -1.120", "H 0.997 1.858 1.452", "H 1.769 3.160 0.986", "H 0.449 2.570 -0.154", "H 3.046 -0.202 -0.567", "H 2.097 -0.394 0.663", "H 0.076 0.850 -1.316", "H 1.076 -0.423 -0.932", "H 0.194 -0.110 1.661", "H 1.140 0.091 2.897"]}, "run_times": ["search by a learned potential (OrbMol-v2) plus a model of solvation, 3 runs (14 to 22 atoms): 142 to 1,107 s each on 16 vCPUs (AMD EPYC, Intel Xeon).", "convergence of saddles, with the descents to their ends, by B3LYP-D4 in C-PCM water, in PySCF, 6 runs (22 atoms): 310 to 655 s each on 8 vCPUs (AMD EPYC, Intel Xeon).", "relaxation of the lowest candidates by B3LYP-D4 in C-PCM water, in PySCF, 5 runs (22 atoms): 198 to 453 s each on 8 vCPUs (AMD EPYC, Intel Xeon).", "vibrations by B3LYP-D4 in C-PCM water, in PySCF, 7 runs (22 atoms): 408 to 679 s each on 16 vCPUs (AMD EPYC, Intel Xeon).", "def2-TZVPD single points in PySCF, in four functionals in SMD water, and in ωB97M-V also in C-PCM and a vacuum, 15 runs (2 to 22 atoms): 9 to 638 s each on 4 vCPUs (AMD EPYC, Intel Xeon).", "search by a learned potential (OrbMol-v2) plus a model of solvation, 4 runs (2 to 9 atoms): 9 to 208 s each on 4 vCPUs (AMD EPYC, Intel Xeon).", "relaxation of the lowest candidates by B3LYP-D4 in C-PCM water, in PySCF, 6 runs (2 to 14 atoms): 16 to 144 s each on 4 vCPUs (AMD EPYC).", "vibrations by B3LYP-D4 in C-PCM water, in PySCF, 6 runs (2 to 14 atoms): 7 to 233 s each on 4 vCPUs (AMD EPYC)."]}